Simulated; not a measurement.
{"formula": "CsK2Te2", "space_group": "P2_1/m", "property": "orbital make-up of the electronic states", "method": {"name": "r²SCAN+rVV10, with Löwdin's projections of the states", "program": "our DFT code", "known_error": "In our tests on 61 crystals, our DFT code and VASP agreed within 0.05 eV on a centre and 1 point on a share nine times in ten, but another choice of orbitals often changes a share by 10 to 60% of itself, and typically moves a centre by 0.1 eV, or by 0.3 for an early metal's d and 0.7 for a metal's p."}, "notes": ["Our DFT code projects the states on free atoms' orbitals, made orthogonal by Löwdin's method, and our own script averages over energy, so counts and shares are approximate.", "A shell's centre is the mean energy of the middle 80% of its filled states, over all its element's atoms, and its marks are the means around their 10% and 90% points. Its count includes its share of the bonds, so a formally empty shell has one too.", "Energies are from the Fermi level, and states are counted down to −17 eV. A shell may have gaps between its marks, so its centre is a mean and needn't be a level. Weight in a distant band can pull a mark far out, and the centre too.", "Densities of states are of both spins, and are converged to about 5%, except beside narrow peaks and in dips. Those at the Fermi level are averaged over about 0.1 eV, so beside a steep edge they take in its tail.", "The empty d shells of Cs and K aren't projected on, though those of Ca, Sr and Ba are. So the other atoms' figures take in part of that weight, and can read up to about a fifth higher than they would beside one of those three.", "The rest of the states lies in shells that aren't named, such as most elements' outer s, or in no orbital, as between the atoms. Most metals' empty p shells aren't projected on, so their neighbours' counts and shares take in part of that weight.", "These states are calculated without spin–orbit coupling, which would split Cs 5p and Te 5p."], "caution": "The crystal's structure or ground state is in some doubt; see the notes after the results.", "structure": {"cell": {"a": 5.715, "b": 5.781, "c": 14.019, "beta": 97.33}, "sites": [["Cs", "2e", 0.1811, 0.25, 0.2701], ["K", "2e", 0.3736, 0.25, 0.8802], ["K", "2e", 0.7496, 0.25, 0.4991], ["Te", "2e", 0.2932, 0.25, 0.6386], ["Te", "2e", 0.9236, 0.25, 0.0078]], "relaxed_in": "r²SCAN+rVV10", "starting_structure": "a calculated one from the Alexandria database"}, "values": {"filled_shells": {"Cs 5p": {"electrons_per_atom": 6.0, "centre_eV": -10.04, "lower_mark_eV": -10.3, "upper_mark_eV": -9.9}, "K 3p": {"electrons_per_atom": 6.0, "centre_eV": -14.95, "lower_mark_eV": -15.0, "upper_mark_eV": -14.8}, "Te 5s": {"electrons_per_atom": 1.9, "centre_eV": -10.51, "lower_mark_eV": -12.1, "upper_mark_eV": -9.5}, "Te 5p": {"electrons_per_atom": 5.0, "centre_eV": -1.96, "lower_mark_eV": -3.6, "upper_mark_eV": -1.3}}, "states_at_the_fermi_level_per_eV_per_atom": 0.049, "mean_states_per_eV_per_atom_in_ranges_from_the_fermi_level": {"−1.5 to 0 eV": 0.19, "−0.3 to 0 eV": 0.044, "0 to 0.3 eV": 0.047, "0 to 1.5 eV": 0.083}, "shares_at_the_fermi_level_percent": {"Te 5p": 87, "Te 5s": 8, "the rest": 6}, "states_at_the_fermi_level_per_eV_per_atom_of_its_element": {"Te 5s": 0.009, "Te 5p": 0.11}}, "ground_state": {"method": "r²SCAN+rVV10", "program": "our DFT code", "energy_above_hull_meV_per_atom": 79, "magnetic_order": "none"}, "notes_on_the_results": {"notes": ["Within 1.5 eV of the Fermi level the density of states, per eV and atom and averaged over about 0.1 eV, is highest (2.39) at the lower end of that range. Within 1.5 eV of the Fermi level it is lowest (0.044) at −0.30 eV.", "The remaining notes are on the crystal's structure and ground state.", "The ground state's bands, in r²SCAN+rVV10, touch or overlap only slightly, and that functional can close a real gap."]}, "run_times": {"this_property": ["Our DFT code, r²SCAN+rVV10 single point with density of states (10 atoms, 108 k-points, 720-point k-mesh for the density of states): 65 s on 16 vCPUs (Intel Xeon)."]}}